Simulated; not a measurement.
{"formula": "SrBrF", "space_group": "P4/nmm", "property": "phonon spectrum", "method": {"name": "harmonic phonons by finite displacements in r²SCAN", "program": "The DFT code for the forces and phonopy 4.13 for the interpolation, with our own scripts for the force constants and sums", "known_error": "In our tests of r²SCAN on insulators without moments, the highest optical frequency at Γ, without any longitudinal shift, was typically 1.3% from the measured one (91 crystals) and the entropy at 298 K 1.2% (62), with nine in ten within about 6 and 4%, but one soft polar mode was 30% too low."}, "notes": ["The force constants are from frozen waves at 15 distinct wavevectors, on a superlattice that is at least 22 Å across.", "The LO–TO splitting is from Born charges and ε∞ found by perturbation theory with r²SCAN.", "The optical frequencies at Γ are without the shift of the longitudinal modes.", "The sums over the modes are given whether or not the crystal survives to each temperature, and leave out anharmonicity and thermal expansion.", "An instability between the calculated wavevectors could be missed, as could a weak one to a uniform strain.", "The Debye temperature is that of a Debye spectrum with the same mean frequency, and can lie far from the usual one, which rests on the sound waves.", "The dispersion's lines are in the reciprocal axes of the conventional cell, and run from Γ up to the wave that doubles the primitive cell. A point with * is interpolated, which is least sure for the lowest branches, and can make a real mode imaginary. At ζ = 0 the longitudinal modes have their shift for that direction.", "The remaining notes are on the crystal's structure and ground state.", "The gap of a halide in r²SCAN is typically 25 to 35% too narrow, by our tests."], "values": {"has_imaginary_modes": false, "highest_frequency_cm-1": 362, "optical_frequencies_at_gamma_cm-1": [92, 92, 96, 105, 105, 108, 128, 128, 161, 219, 219, 235, 276, 276, 294], "highest_longitudinal_frequency_at_gamma_cm-1": 362, "frequencies_at_zone_boundary_cm-1": {"Z": [44, 44, 53, 67, 67, 86, 120, 120, 123, 123, 134, 171, 219, 219, 235, 276, 276, 362], "X": [71, 71, 90, 90, 100, 100, 103, 103, 115, 115, 169, 169, 248, 248, 249, 249, 280, 280], "R": [72, 72, 79, 79, 92, 92, 101, 101, 126, 126, 175, 175, 248, 248, 250, 250, 277, 277], "M": [81, 81, 87, 87, 105, 105, 119, 119, 119, 119, 168, 168, 199, 199, 241, 241, 312, 312], "A": [89, 89, 90, 90, 108, 108, 109, 109, 124, 124, 168, 168, 199, 199, 241, 241, 308, 308]}, "dispersion_cm-1": {"(ζ, 0, 0)": {"ζ = 0": [0, 0, 0, 92, 92, 96, 105, 108, 126, 128, 128, 161, 219, 235, 276, 276, 294, 298], "ζ = 1/8*": [25, 25, 41, 85, 93, 100, 105, 107, 126, 132, 133, 157, 221, 236, 274, 274, 291, 296], "ζ = 1/4": [49, 49, 77, 79, 88, 95, 106, 117, 119, 137, 147, 152, 228, 237, 268, 268, 286, 293], "ζ = 3/8*": [67, 71, 78, 80, 98, 102, 105, 108, 119, 121, 162, 163, 237, 241, 259, 259, 280, 287], "ζ = 1/2": [71, 71, 90, 90, 100, 100, 103, 103, 115, 115, 169, 169, 248, 248, 249, 249, 280, 280]}, "(ζ, ζ, 0)": {"ζ = 0": [0, 0, 0, 92, 92, 96, 105, 108, 126, 128, 128, 161, 219, 235, 276, 276, 294, 298], "ζ = 1/8*": [34, 35, 57, 81, 96, 99, 106, 109, 127, 133, 137, 154, 217, 236, 267, 274, 290, 298], "ζ = 1/4": [62, 63, 78, 82, 101, 108, 109, 110, 128, 131, 147, 157, 211, 238, 243, 262, 295, 303], "ζ = 3/8*": [73, 77, 82, 95, 98, 109, 114, 117, 121, 127, 161, 164, 203, 214, 241, 247, 306, 309], "ζ = 1/2": [81, 81, 87, 87, 105, 105, 119, 119, 119, 119, 168, 168, 199, 199, 241, 241, 312, 312]}, "(0, 0, ζ)": {"ζ = 0": [0, 0, 0, 92, 92, 105, 105, 108, 128, 128, 139, 161, 219, 219, 235, 276, 276, 362], "ζ = 1/8*": [14, 14, 17, 88, 88, 106, 108, 108, 128, 128, 138, 163, 219, 219, 235, 276, 276, 362], "ζ = 1/4*": [27, 27, 33, 80, 80, 100, 113, 113, 127, 127, 136, 167, 219, 219, 235, 276, 276, 362], "ζ = 3/8*": [39, 39, 47, 71, 71, 91, 118, 118, 125, 125, 135, 170, 219, 219, 235, 276, 276, 362], "ζ = 1/2": [44, 44, 53, 67, 67, 86, 120, 120, 123, 123, 134, 171, 219, 219, 235, 276, 276, 362]}}, "density_of_states": {"bin_width_cm-1": 20, "percent_of_modes": [0, 1, 3, 10, 15, 17, 9, 4, 6, 0, 4, 6, 8, 5, 6, 3, 0, 0, 0]}, "mean_frequency_cm-1": 157, "mean_frequency_by_element_cm-1": {"Sr": 124, "Br": 99, "F": 247}, "debye_temperature_of_the_mean_frequency_K": 301, "widest_gap_cm-1": 21, "branch_groups": [{"branches": 12, "range_cm-1": [0, 178], "kinetic_energy_percent": {"Br": 49, "Sr": 47}}, {"branches": 6, "range_cm-1": [199, 362], "kinetic_energy_percent": {"F": 93}}], "zero_point_energy_meV_per_atom": 29.2, "vibrational_free_energy_meV_per_atom": {"50 K": 29, "100 K": 24, "200 K": 3, "298 K": -29, "600 K": -171, "1000 K": -418}, "vibrational_entropy_J_per_K_mol_atoms": {"50 K": 4.4, "100 K": 13.2, "200 K": 26.8, "298 K": 35.9, "600 K": 52.8, "1000 K": 65.4}, "isochoric_heat_capacity_J_per_K_mol_atoms": {"50 K": 8.6, "100 K": 16.6, "200 K": 22.1, "298 K": 23.5, "600 K": 24.6, "1000 K": 24.8}, "isochoric_specific_heat_at_298_K_J_per_g_K": 0.379, "mean_on_site_force_constant_N_per_m": {"Sr": 93, "Br": 51, "F": 71}, "rms_displacement_along_one_axis_at_298_K_Å": {"Sr": 0.101, "Br": 0.114, "F": 0.108}, "rms_displacement_along_one_axis_at_0_K_Å": {"Sr": 0.043, "Br": 0.048, "F": 0.063}, "rms_displacement_by_axis_at_298_K_Å": {"Sr": {"c": 0.117, "perpendicular to c": 0.092}, "Br": {"c": 0.119, "perpendicular to c": 0.112}, "F": {"c": 0.116, "perpendicular to c": 0.104}}}, "structure": {"origin_choice": 2, "cell": {"a": 4.218, "c": 7.408}, "sites": [["Sr", "2c", 0.25, 0.25, 0.1836], ["Br", "2c", 0.25, 0.25, 0.65], ["F", "2a", 0.75, 0.25, 0]], "relaxed_in": "r²SCAN", "starting_structure": "a calculated one from the Materials Project"}, "ground_state": {"method": "r²SCAN", "program": "dft", "energy_above_hull_meV_per_atom": 0, "magnetic_order": "none"}, "notes_on_the_results": {"notes": ["The zone's boundary is listed only where a wave doubles the cell. The softest mode there has 65% of its kinetic energy on Sr, 22% on Br and 13% on F, and moves the atoms mostly perpendicular to c."]}, "run_times": {"this_property": ["r²SCAN single point, 38 runs: from 6 s (6 atoms, 64 k-points) to 37 s (24 atoms, 16 k-points) on 4 vCPUs (AMD EPYC), summing to 13 min.", "r²SCAN single point, 21 runs (48 atoms, 8 k-points): 16 to 36 s each on 16 vCPUs (AMD EPYC), summing to 7.6 min.", "r²SCAN DFPT permittivity and Born charges with their ground state (6 atoms, 64 k-points, further k-points of its own for the field's response): 14 s on 4 vCPUs (AMD EPYC).", "phonopy, phonon spectrum and thermal properties from given force constants (6 atoms): 3 s on 4 vCPUs (AMD EPYC).", "phonopy, phonon density of states from given force constants (6 atoms): 2 s on 4 vCPUs (AMD EPYC).", "phonopy, phonon dispersion from given force constants (6 atoms): 2 s on 4 vCPUs (AMD EPYC).", "Together these used 2.9 vCPU-hours."]}}